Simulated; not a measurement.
{"formula": "Tl2CoI4", "space_group": "P2_1/m", "property": "altermagnetism and spin splitting", "method": {"name": "r²SCAN+U+rVV10 (U = 2.3 eV on Co)", "program": "dft", "known_error": "Its classing of a given order agreed with a second analysis for all 137 antiferromagnets in our tests, so it is as sure as the calculated order and structure."}, "notes": ["In the calculated order, spins are opposed in half of the Co–Co pairs at 6.24 Å and in half at 6.80 Å. The real crystal's pattern can be another.", "The values leave out spin–orbit coupling.", "The remaining notes are on the crystal's structure and ground state.", "In our tests on five chlorides and bromides, the gap in r²SCAN with a U was up to 1.5 eV too narrow.", "With spin–orbit coupling a gap in r²SCAN+U+rVV10 is usually too narrow, so it needn't be nearer the real one than the gap without.", "r²SCAN+U+rVV10 can choose the wrong magnetic order, or give one to a crystal that really has none."], "caution": "The crystal's structure or ground state is in some doubt; see the notes after the results.", "values": {"is_altermagnet": false, "largest_spin_moment_within_a_sphere_μB": 2.57}, "structure": {"cell": {"a": 7.629, "b": 7.875, "c": 9.473, "beta": 108.18}, "sites": [["Tl", "2e", 0.2248, 0.25, 0.0511], ["Tl", "2e", 0.2576, 0.25, 0.5709], ["Co", "2e", 0.7865, 0.25, 0.2036], ["I", "2e", 0.5816, 0.25, 0.3775], ["I", "2e", 0.603, 0.25, 0.9209], ["I", "4f", 0.0137, 0.5054, 0.2672]], "relaxed_in": "r²SCAN+U+rVV10 (U = 2.3 eV on Co)", "starting_structure": "a calculated one from the Materials Project"}, "ground_state": {"method": "r²SCAN+U+rVV10", "program": "dft", "energy_above_hull_meV_per_atom": 0, "magnetic_order": "antiferromagnetic"}, "notes_on_the_results": {"notes": ["It isn't an altermagnet, since a translation takes one spin's atoms to the other's, which makes the two spins' bands the same at every k-point. None of the orders that were searched is one.", "The remaining notes are on the crystal's structure and ground state.", "The ground state's band edges weren't searched for again with spin–orbit coupling, so its gap with that may be too wide."]}}